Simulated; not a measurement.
{"formula": "LaNiZnSn2", "space_group": "P4/nmm", "property": "phonon-limited electrical resistivity", "method": {"name": "Harmonic phonons and their coupling to the electrons by linear response in PBEsol, with spin–orbit coupling, and then the Boltzmann equation, whose result our own script scales to the converged plasma energy", "program": "dft", "known_error": "In our tests on 16 heavy metals it gave 0.6 to 1.3 times the measured resistivities, and typically 0.85 times."}, "notes": ["The mesh of phonons stands for a supercell 13 Å wide. The electrons' smearing of 0.4 eV, with which the phonons were calculated, can hide a weak charge-density wave. For the sums over the Fermi surface, the phonons and their coupling were interpolated onto a much denser mesh.", "The resistivity that is given without an axis is the inverse of the conductivity's mean over directions, the mean free path is a mean too, and the plasma energy a root mean square.", "In our tests on 19 superconductors, which were without spin–orbit coupling, λ in PBEsol missed the value inferred from experiment by a factor of 1.4 on average.", "It's in PBEsol since we don't run r²SCAN's linear response with spin–orbit coupling."], "caution": "Some of these results are doubtful; see the notes after them.", "values": {"resistivity_300K_microohm_cm": 21, "resistivity_by_axis_300K_microohm_cm": {"a": 16, "c": 54}, "resistivity_rise_300K_percent_per_K": 0.35, "resistivity_77K_microohm_cm": 4.2, "resistivity_of_8nm_wire_along_best_of_three_axes_300K_microohm_cm": 35, "current_weighted_mean_free_path_300K_nm": 9.8, "drude_lifetime_300K_fs": 14, "electronic_thermal_conductivity_by_wiedemann_franz_300K_W_per_m_K": 34, "plasma_energy_eV": 4.0, "plasma_energy_by_axis_eV": {"a": 4.5, "c": 2.7}, "root_mean_square_fermi_speed_1e6_m_per_s": 0.58, "states_of_both_spins_at_fermi_level_per_eV_per_atom": 0.38, "electron_phonon_coupling_lambda": 0.3, "transport_electron_phonon_coupling": 0.29, "phonon_energy_below_which_half_of_the_transport_coupling_lies_meV": 11, "phonon_energy_below_which_half_of_the_resistivity_at_77K_lies_meV": 9.1}, "structure": {"origin_choice": 2, "cell": {"a": 4.503, "c": 10.64}, "sites": [["La", "2c", 0.25, 0.25, 0.2581], ["Ni", "2c", 0.25, 0.25, 0.6169], ["Zn", "2a", 0.75, 0.25, 0], ["Sn", "2b", 0.75, 0.25, 0.5], ["Sn", "2c", 0.25, 0.25, 0.8519]], "relaxed_in": "r²SCAN", "starting_structure": "a guess, made by putting other elements into another crystal's structure, and relaxing or resizing it with learned potentials"}, "ground_state": {"method": "r²SCAN", "program": "dft", "energy_above_hull_meV_per_atom": 1, "magnetic_order": "none"}, "notes_on_the_results": {"notes": ["The values aren't for the structure given, but for the one to which it relaxes again in PBEsol without spin–orbit coupling, where its volume is 2.8% smaller.", "In μΩ cm, the resistivity is 1207 times the transport coupling, λ_tr, over the square of the plasma energy in eV, times 0.98 for how fully 300 K excites the phonons, and times 0.99 for the rest: the current favours the states that scatter least, and the bands change within kT of the Fermi level. The rise with temperature and the value at 77 K are by Ziman's formula, which at 77 K lay 10 to 80% above the full Boltzmann equation in our tests.", "The wire is a square one along a, the best of three directions at right angles, whose walls scatter every electron diffusely. Wires in other directions may differ: in our two tests on cubic metals, they gave up to 7% more in NiAl, and about twice as much in ReO₃.", "The mean free path isn't scaled to the converged plasma energy, and its convergence with the mesh for the Fermi surface wasn't checked. With an eighth of the points on the mesh for the Fermi surface, the resistivity comes out within 1%, and the wire's differs by under 1%. The full mesh's density of states is within 3% of the converged one. The phonons' own mesh wasn't refined. At q = (0, 0, 0.5), q = (0.5, 0, 0.5) and q = (0.5, 0.5, 0.5) in the reciprocal axes of the cell that is given, where a distortion would double the primitive cell, the phonons are merely interpolated, so an instability there could be missed."]}, "run_times": {"this_property": ["PBEsol single point, 2 runs (10 atoms): 8 s (75 k-points) and 9 s (432 k-points) on 4 vCPUs.", "PBEsol relaxation (10 atoms, 192 k-points, 6 steps): 20 s on 4 vCPUs (Intel Xeon).", "PBEsol+SOC DFPT electron–phonon coupling with its ground state, Boltzmann resistivity and Eliashberg equations (10 atoms, 216 k-points, 8-point q-mesh, 4,096-point fine k- and q-mesh): 2.1 h on 60 vCPUs (Intel Xeon).", "Together these used 123 vCPU-hours."]}}